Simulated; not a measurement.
{"formula": "YbNi", "space_group": "Pnma", "property": "orbital make-up of the electronic states", "method": {"name": "r²SCAN, with Löwdin's projections of the states", "program": "our DFT code", "known_error": "In our tests on 61 crystals, our DFT code and VASP agreed within 0.05 eV on a centre and 1 point on a share nine times in ten, but another choice of orbitals often changes a share by 10 to 60% of itself, and typically moves a centre by 0.1 eV, or by 0.3 for an early metal's d and 0.7 for a metal's p."}, "notes": ["Our DFT code projects the states on free atoms' orbitals, made orthogonal by Löwdin's method, and our own script averages over energy, so counts and shares are approximate.", "A shell's centre is the mean energy of the middle 80% of its filled states, over all its element's atoms, and its marks are the means around their 10% and 90% points. Its count includes its share of the bonds, so a formally empty shell has one too.", "Energies are from the Fermi level, and states are counted down to −12 eV, or −17 for Yb 5d. A shell may have gaps between its marks, so its centre is a mean and needn't be a level. Weight in a distant band can pull a mark far out, and the centre too.", "Densities of states are of both spins, and are converged to about 5%, except beside narrow peaks and in dips. Those at the Fermi level are averaged over about 0.1 eV, so beside a steep edge they take in its tail.", "The rest of the states lies in shells that aren't named, such as most elements' outer s, or in no orbital, as between the atoms. Most metals' empty p shells aren't projected on, so their neighbours' counts and shares take in part of that weight.", "The d shell of Yb is wide enough to take in part of the neighbours' states, so its weight in the filled states and at the Fermi level can be too high.", "These states are calculated without spin–orbit coupling, which would split Yb 4f.", "The remaining notes are on the crystal's structure and ground state.", "r²SCAN binds trivalent Yb too weakly, by about 0.6 eV for each Yb atom beyond its usual error, and divalent YbCl₂ by 0.4, in our tests against measurement. It also puts Yb's filled 4f levels too high, which narrows the gap of a compound of divalent Yb or closes it."], "caution": "The crystal's structure or ground state is in some doubt; see the notes after the results.", "values": {"filled_shells": {"Yb 5d": {"electrons_per_atom": 1.9, "centre_eV": -2.17, "lower_mark_eV": -4.1, "upper_mark_eV": -0.6}, "Yb 4f": {"electrons_per_atom": 13.6, "centre_eV": -0.64, "lower_mark_eV": -1.0, "upper_mark_eV": -0.3}, "Ni 3d": {"electrons_per_atom": 8.9, "centre_eV": -1.72, "lower_mark_eV": -2.7, "upper_mark_eV": -0.7}}, "states_at_the_fermi_level_per_eV_per_atom": null, "mean_states_per_eV_per_atom_in_ranges_from_the_fermi_level": {"−1.5 to 0 eV": 6.02, "−0.3 to 0 eV": 2.03, "0 to 0.3 eV": 1.0, "0 to 1.5 eV": 0.71}, "shares_at_the_fermi_level_percent": {"Yb 4f": 79, "Ni 3d": 10, "Yb 5d": 8, "the rest": 4}, "states_at_the_fermi_level_per_eV_per_atom_of_its_element": null}, "structure": {"cell": {"a": 7.305, "b": 3.94, "c": 5.469}, "sites": [["Yb", "4c", 0.1786, 0.25, 0.1206], ["Ni", "4c", 0.0295, 0.25, 0.6087]], "relaxed_in": "r²SCAN", "starting_structure": "a calculated one from the Materials Project"}, "ground_state": {"method": "r²SCAN", "program": "our DFT code", "energy_above_hull_meV_per_atom": 4, "magnetic_order": "antiferromagnetic", "kind_of_order_is_decided_in_this_method": false}, "notes_on_the_results": {"notes": ["No value is given for the states at the Fermi level, since the states vary too steeply with energy there for an average to describe them.", "Within 1.5 eV of the Fermi level the density of states, per eV and atom and averaged over about 0.1 eV, is highest (17.00) at −0.70 eV. It stays above half of that from −0.83 to −0.58 eV. Within 1.5 eV of the Fermi level it is lowest (0.53) at +0.80 eV.", "The remaining notes are on the crystal's structure and ground state.", "The magnetic order is undecided, since the lowest states are too close to rank with confidence. DFT often gives a metal weak moments that the real one lacks, so this one's may not be real.", "Spin–orbit coupling takes the ground state's largest spin moment from 0.32 to 0.17 μB."]}, "run_times": {"this_property": ["Our DFT code, r²SCAN single point with density of states (16 atoms, 180 k-points, 1,089-point k-mesh for the density of states, spin-polarised): 7.3 min on 16 vCPUs (AMD EPYC)."]}}